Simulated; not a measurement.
{"formula": "BaCe2CoS5", "space_group": "I4/mcm", "property": "a calculation that gave no result", "of": {"calculation": "harmonic phonons", "settings": {"functional": "r2SCAN", "listed": true}}, "method": {"name": "harmonic phonons, for the crystal as relaxed in r²SCAN", "program": "dft"}, "notes": ["The remaining notes are on the crystal's structure and ground state.", "r²SCAN leaves the 4f electron of trivalent Ce at the Fermi level, which can make an insulator a metal. A partly filled 4f shell has several states in r²SCAN, and a calculation can end in one that is up to 0.1 eV per atom above the lowest.", "Beside the open 4f shell of trivalent Ce, Eu or Yb, the gap in r²SCAN usually opens at the 4f levels, and was 4 to 8 times too narrow in our tests on five oxides.", "r²SCAN can choose the wrong magnetic order, or give one to a crystal that really has none."], "caution": "The crystal's structure or ground state is in some doubt; see the notes after the results.", "structure": {"cell": {"a": 7.897, "c": 13.536}, "sites": [["Ba", "4a", 0, 0, 0.25], ["Ce", "8h", 0.163, 0.663, 0], ["Co", "4b", 0, 0.5, 0.25], ["S", "4c", 0, 0, 0], ["S", "16l", 0.147, 0.647, 0.3639]], "relaxed_in": "r²SCAN", "starting_structure": "a measured one from the Crystallography Open Database"}, "ground_state": {"method": "r²SCAN", "program": "dft", "energy_above_hull_meV_per_atom": 0, "magnetic_order": "antiferromagnetic", "kind_of_order_is_decided_in_this_method": false}, "notes_on_the_results": {"notes": ["It was stopped before it finished.", "The remaining notes are on the crystal's structure and ground state.", "The magnetic order is undecided, since the lowest states are too close to rank with confidence.", "In its magnetic order, a distortion shifts atoms by up to 0.02 Å, which is averaged out in the structure that is given."]}, "run_times": {"this_calculation": ["r²SCAN single point, with its SCF unconverged, 266 runs (spin-polarised): from 16 min (36 atoms, 64 k-points) to 2.8 h (72 atoms, 32 k-points) on 16 vCPUs, summing to 357 h.", "r²SCAN single point (36 atoms, 64 k-points, spin-polarised): 86 min on 16 vCPUs (AMD EPYC).", "r²SCAN single point, 11 runs (36 atoms, 64 k-points, spin-polarised): 32 to 79 min each on 32 vCPUs (AMD EPYC), summing to 9.6 h.", "Together these used 6050 vCPU-hours."]}}